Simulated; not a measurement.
{"title": "Infrared bands before and after a step. SiH₂Cl₂(g) → SiH₂Cl* + Cl*, at neighbouring atoms of two dimers in one row (bare Ge and bare Ge) on otherwise H-covered Si(001)-2×1", "sort": "dissociative adsorption", "process": "epitaxy on Si from the vapour, or its doping, pretreatment or contamination", "equation": "SiH₂Cl₂(g) → SiH₂Cl* + Cl*", "surface": "H-covered Si(001)-2×1: rows of dimers, eight to a cell. Each dangling bond bears H, except at the reacting site. The site is neighbouring atoms of two dimers in one row (Ge and Ge), which are bare. What it costs to uncover a site isn't counted. In the equation, * marks a group on the surface.", "molecules": ["dichlorosilane"], "series": [{"series": "dissociative adsorption, as the reaction changes (crystal: Si; face: (001)-2×1; cover of the other sites: H; at neighbouring atoms of two dimers in one row (bare Ge and bare Ge))", "what_changes": "the reaction", "here": "SiH₂Cl₂(g) → SiH₂Cl* + Cl*"}, {"series": "dissociative adsorption, as the site's atoms change (reaction: SiH₂Cl₂(g) → SiH₂Cl* + Cl*; crystal: Si; face: (001)-2×1; cover of the other sites: H; site: neighbouring atoms of two dimers in one row)", "what_changes": "the site's atoms", "here": "at neighbouring atoms of two dimers in one row (bare Ge and bare Ge)"}, {"series": "dissociative adsorption, as the site changes (reaction: SiH₂Cl₂(g) → SiH₂Cl* + Cl*; crystal: Si; face: (001)-2×1; cover of the other sites: H; site's atoms: Ge and Ge)", "what_changes": "the site", "here": "at neighbouring atoms of two dimers in one row (bare Ge and bare Ge)"}], "method": {"structures": "The slab has 7 atomic layers, and was built at the bulk's r²SCAN+rVV10 lattice constants. Its lowest two layers are held, as is the underside's ending of H. The top's reconstruction and cover were chosen, and weren't tested against others. A learned potential (or in a few steps a rule) proposed the step's product, and r²SCAN+rVV10 in our DFT code relaxed it and the surface before the step. Lower forms may exist. The periodic cell is 15.37 by 15.37 Å at 90°, with about 10 Å of vacuum along z. For this record each method relaxed all but the 64 held atoms again, in that same cell, by our quasi-Newton optimiser on VASP's forces, to 0.015 eV/Å unless a doubt says otherwise.", "dft": "Plane-wave PAW DFT in VASP 6.6.1, with a cutoff of 520 eV, the single k-point (0.25, 0.25), Gaussian smearing of 0.02 eV, a dipole correction, and no spin unless a note says so. A value is r²SCAN+rVV10's unless it names another method.", "vibrations": "Each method's force constants are from central differences of its forces, at ±0.03 Å, or ±0.015 Å for an H on C, N, O, F or another H. Only the atoms whose positions are listed move: the added and the reacting groups, some other groups whose bond to H the step stretches, shortens or turns, and some of the atoms that hold them. The others are held in place, and atoms that a translation of the slab relates share their constants.", "bands": "A band gathers nearby modes with one assignment, and gives their summed intensity and their mean wavenumber, weighted by the intensities of r²SCAN+rVV10's modes. Another method's modes, and those with every moving H replaced by D, are matched by overlap, and left out where that is poor. Modes under 300 cm⁻¹ aren't given, nor the slab's own, nor most that are dark because like groups move out of phase. A band's coupling is the kinetic energy that the held neighbours would have as free masses, as a share of its own. It's stated from 4%, where the band is less sure, and the band is left out from 8%, or from 30% for a ligand's own motion. Some that are given still lie among the slab's own phonons, and would mix with them.", "assignments": "Our code makes the assignments, by each bond's share of the potential energy and the bends' kinetic energies. Shares are rough for bends, and for bonds in a ring or a bridge, so a name with a share under half is unsure too. “On” lists a group's bonded neighbours, and a dash says nothing of a bond's order. A force constant is the Cartesian one between the bond's two atoms, along the bond, and not a valence one.", "intensities": "An intensity is the usual double-harmonic one, per mole of cells, for only the named directions of the field. The normal one is from the slope of the whole cell's dipole, so it includes the slab's screening, and is that for a field in the vacuum. That slope is found from the forces in fields of ±0.1 V/Å. The in-plane one sums both directions, from PBEsol's Born charges by perturbation theory, with no dipole correction. These are rough on so few k-points, and what their sum misses zero by is taken off the slab's own heavy atoms. ", "anharmonicity": "“With anharmonicity” is an estimate for stretches of H, which takes each bond as a Morse oscillator whose exponent is from DFT's forces at ±0.06 Å, with one exponent for all of a carbon's H. It's rough for hydrogen-bonded groups."}, "known_errors": ["Against 31 measured bands of groups on semiconductors, r²SCAN+rVV10's wavenumbers (with anharmonicity for stretches of H, and otherwise harmonic) are a median 0.6% off, or 12 cm⁻¹, with 12 too high. 30 are within 6%, and the worst is 7% off. Of 23 differences of 20 cm⁻¹ or more between like bands, 23 have the right sign, and their median error is 30%. That passed our marks, which were a median of 2.5%, nine in ten within 6%, four signs in five, and differences to 50%.", "Intensities weren't checked on surfaces. In 21 measured bands of 8 small gases, r²SCAN+rVV10's are a median 18% off, and lie between 0.7 and 1.6 times the measured ones, which are themselves unsure by 10 to 20%.", "On 10 structures, letting one more shell of atoms move moved the bands above 1200 cm⁻¹ by a median of under 0.1% (at most 0.9%), and moved or split the lower ones by a median 0.7% (at most 7.4%). The former's intensities of over 10 km/mol changed by a median of under 1% (at most 87%).", "On 10 structures, a cutoff of 800 eV with finer grids (or on a metal a finer k-mesh and semicore shells) moved the bands above 1200 cm⁻¹ by a median 0.4% (at most 0.9%), and moved or split the lower ones by a median 0.2% (at most 2.1%). The former's intensities of over 10 km/mol changed by a median 3% (at most 25%).", "Wavenumbers are unscaled, and are for this one structure at rest, with its periodic images moving in phase. Overtones, Fermi resonances, line widths, temperature, other conformers and sites, and coupling to groups that are held are all left out."], "after_the_step": {"moving_atoms": "Ge₂SiH₂Cl₂", "modes_given": "9 of 21", "bands": [{"assignment": "Si–H stretch of SiH₂ on Cl and Ge", "at": "Si159", "modes": 2, "harmonic_per_cm": {"r²SCAN+rVV10": 2196, "rev-vdW-DF2": 2122, "PBEsol": 2125}, "range_per_cm": [2188, 2217], "by_field_per_cm": {"normal": 2217, "in_plane": 2193}, "with_anharmonicity_per_cm": 2117, "harmonic_with_D_per_cm": 1577, "bond_Å": {"r²SCAN+rVV10": 1.484, "rev-vdW-DF2": 1.496, "PBEsol": 1.499}, "force_constant_eV_per_Å2": 16.7}, {"assignment": "scissor of SiH₂ on Cl and Ge", "at": "Si159", "modes": 1, "harmonic_per_cm": {"r²SCAN+rVV10": 921, "rev-vdW-DF2": 888, "PBEsol": 867}, "harmonic_with_D_per_cm": 666}, {"assignment": "wag of SiH₂ on Cl and Ge", "at": "Si159", "modes": 1, "harmonic_per_cm": {"r²SCAN+rVV10": 808, "rev-vdW-DF2": 775, "PBEsol": 757}, "harmonic_with_D_per_cm": 603}, {"assignment": "twist of SiH₂ on Cl and Ge", "at": "Si159", "modes": 1, "harmonic_per_cm": {"r²SCAN+rVV10": 705, "rev-vdW-DF2": 675, "PBEsol": 664}, "harmonic_with_D_per_cm": 505}, {"assignment": "Si–Cl stretch of Cl on Si", "at": "Cl161", "modes": 1, "harmonic_per_cm": {"r²SCAN+rVV10": 550, "rev-vdW-DF2": 526, "PBEsol": 539}, "harmonic_with_D_per_cm": 538, "bond_Å": {"r²SCAN+rVV10": 2.05, "rev-vdW-DF2": 2.067, "PBEsol": 2.057}, "force_constant_eV_per_Å2": 15.3}, {"assignment": "rock of SiH₂ on Cl and Ge", "at": "Si159", "modes": 1, "harmonic_per_cm": {"r²SCAN+rVV10": 475, "rev-vdW-DF2": 452, "PBEsol": 444}, "harmonic_with_D_per_cm": 366, "in_plane_intensity_km_per_mol": {"PBEsol": 0.5}}, {"assignment": "Ge–Cl stretch of Cl on Ge", "at": "Cl160", "modes": 1, "harmonic_per_cm": {"r²SCAN+rVV10": 381, "rev-vdW-DF2": 364, "PBEsol": 375}, "harmonic_with_D_per_cm": 381, "bond_Å": {"r²SCAN+rVV10": 2.19, "rev-vdW-DF2": 2.209, "PBEsol": 2.189}, "force_constant_eV_per_Å2": 11.3}, {"assignment": "Ge–Si stretch of SiH₂ on Cl and Ge", "at": "Si159", "modes": 1, "harmonic_per_cm": {"r²SCAN+rVV10": 342, "rev-vdW-DF2": 330, "PBEsol": 333}, "harmonic_with_D_per_cm": 332, "normal_intensity_km_per_mol": {"r²SCAN+rVV10": 0.1, "rev-vdW-DF2": 0.0, "PBEsol": 0.0}, "in_plane_intensity_km_per_mol": {"PBEsol": 0.8}, "bond_Å": {"r²SCAN+rVV10": 2.381, "rev-vdW-DF2": 2.396, "PBEsol": 2.384}, "force_constant_eV_per_Å2": 8.4}], "agreement": "rev-vdW-DF2's wavenumbers lie a mean 4.1% below r²SCAN+rVV10's, and it agrees on the order of 8 of 8 pairs of bands 20 to 200 cm⁻¹ apart. PBEsol's wavenumbers lie a mean 4.2% below r²SCAN+rVV10's, and it agrees on the order of 8 of 8 pairs of bands 20 to 200 cm⁻¹ apart."}, "difference_spectrum": {"about": "r²SCAN+rVV10's harmonic spectrum of the moving groups alone, after the step less before, for a field along the normal, with Gaussian lines 20 cm⁻¹ wide at half height. These are its largest peaks above 990 cm⁻¹ that come from the bands given, each as the km/mol of one line of the same height. A band that only shifts makes a loss beside a gain, though one of the two can be too low or too weak to be listed. Gases aren't included. Nor are any groups that were held, whose intensities can change by as much or more, as an adsorbate screens or turns them.", "peaks": [{"per_cm": 2217, "mostly": "Si–H stretch of SiH₂ on Cl and Ge"}]}, "notes": ["No bands were calculated before the step, where the reacting site has only bare atoms."], "run_times": ["r²SCAN+rVV10 relaxation in VASP, after a rough warm-up in PBEsol (163 atoms): 1,852 s on 32 vCPUs (AMD EPYC).", "r²SCAN+rVV10 force constants and dipole derivatives by finite differences in VASP, after a rough warm-up in PBEsol, 2 runs (163 atoms): 9,886 to 10,956 s each on 32 vCPUs (AMD EPYC).", "r²SCAN+rVV10 forces in two fields along the normal in VASP, after a rough warm-up in PBEsol (163 atoms): 1,335 s on 32 vCPUs (AMD EPYC).", "rev-vdW-DF2 relaxation in VASP, after a rough warm-up in PBEsol (163 atoms): 943 s on 16 vCPUs (AMD EPYC).", "rev-vdW-DF2 force constants and dipole derivatives by finite differences in VASP, after a rough warm-up in PBEsol (163 atoms): 22,682 s on 16 vCPUs (AMD EPYC).", "rev-vdW-DF2 forces in two fields along the normal in VASP, after a rough warm-up in PBEsol (163 atoms): 1,146 s on 16 vCPUs (Intel Xeon).", "PBEsol relaxation in VASP, after a rough warm-up in PBEsol (163 atoms): 780 s on 16 vCPUs (AMD EPYC).", "PBEsol force constants and dipole derivatives by finite differences in VASP, after a rough warm-up in PBEsol (163 atoms): 10,966 s on 16 vCPUs (AMD EPYC).", "PBEsol Born charges by perturbation theory in VASP, after a rough warm-up in PBEsol (163 atoms): 3,731 s on 16 vCPUs (AMD EPYC).", "PBEsol forces in two fields along the normal in VASP, after a rough warm-up in PBEsol (163 atoms): 687 s on 16 vCPUs (AMD EPYC)."]}